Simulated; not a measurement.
{"formula": "Ta3TeI7", "space_group": "P6_3mc", "property": "electric field gradients and quadrupole couplings", "method": {"name": "r²SCAN+rVV10", "program": "dft", "known_error": "In our tests on 74 crystals, 83 quadrupole couplings of various elements lay typically 10% from the measured ones, and within 25% four times in five, though small ones can be far off."}, "notes": ["The gradients are for atoms at rest. Vzz is the tensor's principal value of largest size. A coupling is the size of eQVzz/h, for the isotope's tabulated quadrupole moment Q (Stone, IAEA, INDC(NDS)-0833, 2021). A site's number counts its element's sites in the structure's order.", "Spin–orbit coupling is left out, which can move the gradients at and beside Ta, Te and I. In our tests it moved some heavy elements' by next to nothing, and Bi's in Bi₂Se₃ by over half."], "caution": "Some of these results are doubtful; see the notes after them.", "values": {"sites": {"Ta": {"Vzz_1e21_V_per_m2": -18.0, "asymmetry": 0.07, "isotope": "181Ta", "quadrupole_coupling_size_MHz": 1378, "highest_NQR_line_MHz": 295}, "Te": {"Vzz_1e21_V_per_m2": -0.114, "asymmetry": 0.0}, "I1": {"Vzz_1e21_V_per_m2": -18.0, "asymmetry": 0.0, "Vzz_axis": "along c", "isotope": "127I", "quadrupole_coupling_size_MHz": 300, "highest_NQR_line_MHz": 89.9}, "I2": {"Vzz_1e21_V_per_m2": -19.7, "asymmetry": 0.71, "Vzz_axis": "at 89° to its shortest bond (to Ta)", "isotope": "127I", "quadrupole_coupling_size_MHz": 327, "highest_NQR_line_MHz": 90.8}, "I3": {"Vzz_1e21_V_per_m2": -30.4, "asymmetry": 0.96, "Vzz_axis": "at 87° to its shortest bond (to Ta)", "isotope": "127I", "quadrupole_coupling_size_MHz": 506, "highest_NQR_line_MHz": 135}}}, "structure": {"cell": {"a": 7.62, "c": 14.027}, "sites": [["Ta", "6c", 0.1303, 0.8697, 0], ["Te", "2a", 0, 0, 0.1492], ["I", "2b", "1/3", "2/3", 0.8954], ["I", "6c", 0.1692, 0.8308, 0.3686], ["I", "6c", 0.4984, 0.5016, 0.6092]], "relaxed_in": "r²SCAN+rVV10", "starting_structure": "a calculated one from the Materials Project"}, "ground_state": {"method": "r²SCAN+rVV10", "program": "dft", "energy_above_hull_meV_per_atom": 0, "magnetic_order": "none"}, "notes_on_the_results": {"notes": ["By Löwdin's projections, I1's p orbital along the axis of Vzz holds 1.83 electrons, and the two across it 1.71 each on average; I2's p orbital along the axis of Vzz holds 1.78 electrons, and the two across it 1.64 each on average; I3's p orbital along the axis of Vzz holds 1.87 electrons, and the two across it 1.69 each on average. These counts move charge from anions to cations, so they compare only between sites with like neighbours, and to about 0.03 electron. In our tests an imbalance of under 0.2 electron followed the gradient poorly.", "Where the asymmetry is near 1, Vzz's sign and axis say little.", "The remaining notes are on the crystal's structure and ground state.", "At its size, the gap in r²SCAN+rVV10 is typically 20 to 40% too narrow, by our tests, and can be under half the real one."]}, "run_times": {"this_property": ["r²SCAN+rVV10 single point with electric field gradients (22 atoms, 75 k-points): 26 s on 16 vCPUs (AMD EPYC).", "r²SCAN+rVV10 single point (22 atoms, 75 k-points): 28 s on 16 vCPUs (AMD EPYC).", "Together these used 14 vCPU-minutes."]}}